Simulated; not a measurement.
{"formula": "C2H12N2O7P2", "space_group": "P-1", "property": "electric field gradients and quadrupole couplings", "method": {"name": "r²SCAN+rVV10", "program": "dft", "known_error": "In our tests on 74 crystals, 83 quadrupole couplings of various elements lay typically 10% from the measured ones, and within 25% four times in five, though small ones can be far off."}, "notes": ["The gradients are for atoms at rest. Vzz is the tensor's principal value of largest size. A coupling is the size of eQVzz/h, for the isotope's tabulated quadrupole moment Q (Stone, IAEA, INDC(NDS)-0833, 2021). A site's number counts its element's sites in the structure's order.", "Our tests had no ²H, and no ¹⁴N in a molecule. Where water or a CH₃, NH₃ or NH₄ group turns, a measured coupling is an average, and can be far smaller.", "The remaining notes are on the crystal's structure and ground state.", "In a crystal of molecules, the gap in r²SCAN+rVV10 was typically 35 to 45% narrower than by G₀W₀ in our tests."], "caution": "Some of these results are doubtful; see the notes after them.", "structure": {"cell": {"a": 6.08, "b": 7.492, "c": 9.93, "alpha": 91.7, "beta": 103.74, "gamma": 101.29}, "sites": [["C", "2i", 0.1262, 0.2568, 0.1908], ["C", "2i", 0.1742, 0.278, 0.3473], ["H", "2i", 0.0596, 0.7623, 0.8513], ["H", "2i", 0.0607, 0.1681, 0.3823], ["H", "2i", 0.1415, 0.407, 0.3834], ["H", "2i", 0.1484, 0.5249, 0.1458], ["H", "2i", 0.2172, 0.8066, 0.3596], ["H", "2i", 0.1856, 0.1403, 0.1555], ["H", "2i", 0.2189, 0.4017, 0.028], ["H", "2i", 0.4085, 0.4692, 0.1854], ["H", "2i", 0.41, 0.8242, -0.013], ["H", "2i", 0.4354, 0.289, 0.5239], ["H", "2i", 0.4478, 0.1416, 0.3955], ["H", "2i", 0.4635, 0.6305, 0.6109], ["P", "2i", 0.1497, 0.3109, 0.724], ["P", "2i", 0.4588, 0.0608, 0.7963], ["O", "2i", 0.0826, 0.7377, 0.3932], ["O", "2i", 0.1125, 0.3927, 0.8539], ["O", "2i", 0.2058, 0.1103, 0.7543], ["O", "2i", 0.3368, 0.416, 0.6646], ["O", "2i", 0.3951, 0.7914, 0.0847], ["O", "2i", 0.4235, 0.8715, 0.8439], ["O", "2i", 0.4394, 0.9192, 0.3283], ["N", "2i", 0.237, 0.4227, 0.1348], ["N", "2i", 0.4171, 0.2695, 0.4183]], "relaxed_in": "r²SCAN+rVV10", "starting_structure": "a measured one from the Crystallography Open Database"}, "values": {"sites": {"C1": {"Vzz_1e21_V_per_m2": 3.68, "asymmetry": 0.45}, "C2": {"Vzz_1e21_V_per_m2": 3.76, "asymmetry": 0.27}, "H1": {"Vzz_1e21_V_per_m2": 2.66, "asymmetry": 0.07, "isotope": "2H", "quadrupole_coupling_size_MHz": 0.184, "highest_NQR_line_MHz": 0.141}, "H2": {"Vzz_1e21_V_per_m2": 2.69, "asymmetry": 0.09, "isotope": "2H", "quadrupole_coupling_size_MHz": 0.186, "highest_NQR_line_MHz": 0.144}, "H3": {"Vzz_1e21_V_per_m2": 2.64, "asymmetry": 0.07, "isotope": "2H", "quadrupole_coupling_size_MHz": 0.182, "highest_NQR_line_MHz": 0.14}, "H4": {"Vzz_1e21_V_per_m2": 2.6, "asymmetry": 0.03, "isotope": "2H", "quadrupole_coupling_size_MHz": 0.18, "highest_NQR_line_MHz": 0.136}, "H5": {"Vzz_1e21_V_per_m2": 2.41, "asymmetry": 0.13, "isotope": "2H", "quadrupole_coupling_size_MHz": 0.166, "highest_NQR_line_MHz": 0.13}, "H6": {"Vzz_1e21_V_per_m2": 2.74, "asymmetry": 0.07, "isotope": "2H", "quadrupole_coupling_size_MHz": 0.189, "highest_NQR_line_MHz": 0.145}, "H7": {"Vzz_1e21_V_per_m2": 2.34, "asymmetry": 0.03, "isotope": "2H", "quadrupole_coupling_size_MHz": 0.161, "highest_NQR_line_MHz": 0.122}, "H8": {"Vzz_1e21_V_per_m2": 2.83, "asymmetry": 0.07, "isotope": "2H", "quadrupole_coupling_size_MHz": 0.195, "highest_NQR_line_MHz": 0.15}, "H9": {"Vzz_1e21_V_per_m2": 1.98, "asymmetry": 0.15, "isotope": "2H", "quadrupole_coupling_size_MHz": 0.137, "highest_NQR_line_MHz": 0.108}, "H10": {"Vzz_1e21_V_per_m2": 2.8, "asymmetry": 0.06, "isotope": "2H", "quadrupole_coupling_size_MHz": 0.194, "highest_NQR_line_MHz": 0.148}, "H11": {"Vzz_1e21_V_per_m2": 2.44, "asymmetry": 0.03, "isotope": "2H", "quadrupole_coupling_size_MHz": 0.169, "highest_NQR_line_MHz": 0.128}, "H12": {"Vzz_1e21_V_per_m2": 2.57, "asymmetry": 0.04, "isotope": "2H", "quadrupole_coupling_size_MHz": 0.178, "highest_NQR_line_MHz": 0.135}, "P1": {"Vzz_1e21_V_per_m2": 5.69, "asymmetry": 0.96}, "P2": {"Vzz_1e21_V_per_m2": 5.09, "asymmetry": 0.85}, "O1": {"Vzz_1e21_V_per_m2": 11.2, "asymmetry": 0.8, "isotope": "17O", "quadrupole_coupling_size_MHz": 6.94, "highest_NQR_line_MHz": 1.9}, "O2": {"Vzz_1e21_V_per_m2": 7.96, "asymmetry": 0.25, "isotope": "17O", "quadrupole_coupling_size_MHz": 4.93, "highest_NQR_line_MHz": 1.46}, "O3": {"Vzz_1e21_V_per_m2": 12.6, "asymmetry": 0.55, "isotope": "17O", "quadrupole_coupling_size_MHz": 7.82, "highest_NQR_line_MHz": 2.23}, "O4": {"Vzz_1e21_V_per_m2": 8.28, "asymmetry": 0.04, "isotope": "17O", "quadrupole_coupling_size_MHz": 5.13, "highest_NQR_line_MHz": 1.54}, "O5": {"Vzz_1e21_V_per_m2": 10.9, "asymmetry": 0.73, "isotope": "17O", "quadrupole_coupling_size_MHz": 6.78, "highest_NQR_line_MHz": 1.88}, "O6": {"Vzz_1e21_V_per_m2": 8.27, "asymmetry": 0.23, "isotope": "17O", "quadrupole_coupling_size_MHz": 5.12, "highest_NQR_line_MHz": 1.52}, "O7": {"Vzz_1e21_V_per_m2": 8.48, "asymmetry": 0.2, "isotope": "17O", "quadrupole_coupling_size_MHz": 5.25, "highest_NQR_line_MHz": 1.56}, "N1": {"Vzz_1e21_V_per_m2": 2.48, "asymmetry": 0.42, "Vzz_axis": "towards a neighbouring C", "isotope": "14N", "quadrupole_coupling_size_MHz": 1.22, "highest_NQR_line_MHz": 1.05}, "N2": {"Vzz_1e21_V_per_m2": 2.44, "asymmetry": 0.22, "Vzz_axis": "towards a neighbouring C", "isotope": "14N", "quadrupole_coupling_size_MHz": 1.21, "highest_NQR_line_MHz": 0.969}}}, "ground_state": {"method": "r²SCAN+rVV10", "program": "dft", "energy_above_hull_meV_per_atom": 47, "magnetic_order": "none"}, "notes_on_the_results": {"notes": ["By Löwdin's projections, N1's p orbital along the axis of Vzz holds 1.26 electrons, and the two across it 1.42 each on average; N2's p orbital along the axis of Vzz holds 1.27 electrons, and the two across it 1.41 each on average. These counts move charge from anions to cations, so they compare only between sites with like neighbours, and to about 0.03 electron. In our tests an imbalance of under 0.2 electron followed the gradient poorly.", "Where the asymmetry is near 1, Vzz's sign and axis say little."]}, "run_times": {"this_property": ["r²SCAN+rVV10 single point with electric field gradients (50 atoms, 90 k-points): 17 s on 16 vCPUs (AMD EPYC).", "r²SCAN+rVV10 single point (50 atoms, 90 k-points): 38 s on 16 vCPUs (AMD EPYC).", "Together these used 15 vCPU-minutes."]}}